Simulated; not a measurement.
{"formula": "Ba2SrMgO", "space_group": "P4/mmm", "property": "relaxed structure and formation energy", "method": {"name": "r²SCAN+rVV10", "program": "dft"}, "notes": ["A learned potential took the relaxation's first steps, and DFT finished it. No distortion of lower symmetry was looked for, except any that an order of spins or orbitals brings, so the crystal may be unstable against one.", "The hull is built from a list of measured and predicted phases of these elements, in the same method. Most of those were relaxed by a learned potential and then loosely by DFT, which in a few left the potential's cell as it was.", "The states at the Fermi level are averaged over about 0.1 eV.", "The formation energy is relative to bcc Ba, fcc Sr (ferromagnetic in r²SCAN+rVV10, unlike the real metal; the moments lower that metal by about 8 meV per Sr atom), hcp Mg and O₂ molecules.", "Our list of phases has no other structure of this formula, so none was compared."], "caution": "Some of these results are doubtful; see the notes after them.", "values": {"formation_energy_eV_per_atom": -1.162, "energy_above_hull_meV_per_atom": 86, "cohesive_energy_eV_per_atom": 3.37, "band_gap_eV": 0.0, "states_at_fermi_level_per_eV_per_atom": 0.45, "unenhanced_sommerfeld_coefficient_mJ_per_K2_per_mol_of_atoms": 1.06, "density_g_per_cm3": 4.08, "volume_Å3_per_atom": 32.77, "magnetic_order": "antiferromagnetic", "kind_of_order_is_decided_in_this_method": true, "net_moment_μB_per_formula_unit": 0.0, "dimensions_of_bonding": 3, "is_polar": false, "nearest_neighbours_Å": {"Sr–O": 2.56, "Ba–O": 2.83, "Ba–Mg": 3.81}, "neighbours": {"Ba": "2 O at 2.83 Å (180° apart), 4 Sr at 3.81 Å and 4 Mg at 3.81 Å", "Sr": "2 O at 2.56 Å (180° apart), 8 Ba at 3.81 Å and 4 Mg at 4.00 Å", "Mg": "8 Ba at 3.81 Å and 4 Sr at 4.00 Å [cuboctahedron]", "O": "2 Sr at 2.56 Å (180° apart) and 4 Ba at 2.83 Å [OSr₂Ba₄ octahedron]"}, "lowest_mixture_of_other_formulas": [{"formula": "SrO", "space_group": "Fm-3m", "share_of_atoms": 0.4, "formation_energy_eV_per_atom": -3.043, "structure_is_from": "the Materials Project"}, {"formula": "BaMg2", "space_group": "P6_3/mmc", "share_of_atoms": 0.3, "formation_energy_eV_per_atom": -0.105, "structure_is_from": "the Materials Project"}, {"formula": "Ba", "share_of_atoms": 0.3}], "energy_above_that_mixture_meV_per_atom": 86}, "structure": {"cell": {"a": 5.659, "c": 5.117}, "sites": [["Ba", "2e", 0, 0.5, 0.5], ["Sr", "1a", 0, 0, 0], ["Mg", "1c", 0.5, 0.5, 0], ["O", "1b", 0, 0, 0.5]], "relaxed_in": "r²SCAN+rVV10", "before_relaxation": {"source": "a calculated one from the Alexandria database", "space_group": "P4/mmm", "cell": {"a": 5.785, "c": 5.09}, "sites": [["Ba", "2e", 0, 0.5, 0.5], ["Sr", "1a", 0, 0, 0], ["Mg", "1c", 0.5, 0.5, 0], ["O", "1b", 0, 0, 0.5]]}}, "notes_on_the_results": {"notes": ["Only some starts reach its moments, and DFT often gives such a metal moments that the real one lacks, so this one's may not be real."], "on_the_method": {"known_error": "On compounds with a large volume per atom in our tests, it missed measured formation enthalpies by 0.06 eV per atom and volumes by 1.7% on average. Its competing phases and elements may have used any of our builds. Put on one zero, their energies agreed within 0.13 meV per atom in nine of ten, but about one magnetic run in fifty ended in another state."}}, "run_times": {"relaxation_and_ground_state": ["The learned potential PET-MAD, first guess at the structure, which DFT may not use (5 atoms): 13 s on 4 vCPUs (AMD EPYC).", "r²SCAN+rVV10 single point, 11 runs: from 4 s (5 atoms, 200 k-points, light settings) to 34 s (10 atoms, 5×5×5 k-mesh, spin-polarised, light settings) on 4 vCPUs, summing to 2.1 min.", "r²SCAN+rVV10 single point, 3 runs (10 atoms, spin-polarised): from 10 s (128 k-points, light settings) to 12 s (294 k-points) on 16 vCPUs, summing to 33 s.", "r²SCAN+rVV10 relaxation, 2 runs (5 atoms, 250 k-points, spin-polarised, 6 steps): 13 to 17 s each on 16 vCPUs (AMD EPYC).", "r²SCAN+rVV10 single point (10 atoms, 294 k-points, spin-polarised): 66 s on 16 vCPUs (AMD EPYC).", "r²SCAN+rVV10 single point with band energies (10 atoms, 294 k-points, bands at 88 k-points, spin-polarised): 14 s on 16 vCPUs (AMD EPYC).", "Together these used 47 vCPU-minutes."]}}